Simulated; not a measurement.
{"formula": "HfS2", "space_group": "P-3m1", "property": "a calculation that gave no result", "of": {"calculation": "a search for hops in a learned potential", "settings": {"ion": "S", "by": "interstitial"}}, "method": {"name": "a search for hops in a learned potential, for the crystal as relaxed in r²SCAN+rVV10", "program": "UPET 0.3.1, and the DFT code"}, "notes": ["The remaining notes are on the crystal's structure and ground state.", "The gap in r²SCAN+rVV10 is typically 20 to 30% too narrow, by our tests."], "caution": "The crystal's structure or ground state is in some doubt; see the notes after the results.", "structure": {"cell": {"a": 3.63, "c": 5.879}, "sites": [["Hf", "1a", 0, 0, 0], ["S", "2d", "1/3", "2/3", 0.2446]], "relaxed_in": "r²SCAN+rVV10", "starting_structure": "a calculated one from the Materials Project"}, "ground_state": {"method": "r²SCAN+rVV10", "program": "dft", "energy_above_hull_meV_per_atom": 0, "magnetic_order": "none"}, "notes_on_the_results": {"notes": ["No barrier is given for interstitial S, since the search in the learned potential failed to reach the saddle of a hop that may decide the barrier, and a second search, in PET-OMat, gave no sound path either. So DFT had no sound path to calculate. The search ran in the learned potential PET-MAD, in a supercell of 54 atoms that repeats every 10.9 Å, with the crystal's lattice held. The interstitial and its saddles were then relaxed again in a cell of 324 atoms (18.9 Å), whose energies are given. The potential has no notion of charge. The interstitial can rest in several forms. Form A is a pair of S atoms 2.05 Å apart that share one S site. Form B, which is 0.56 eV higher, is at (0.14, 0.29, 0.40), with 1 Hf at 2.43 Å and 1 S at 1.99 Å. Energies are counted from the interstitial's lowest form. The interstitial's lowest hops are one from form B to form B, of 1.57 Å along a, with its saddle at 0.62 eV in the smaller cell; one from form A to form B, in which 3 atoms move together, by 3.22, 1.51 and 1.08 Å, at 0.65 eV in the smaller cell; one from form A to form B, in which 2 atoms move together, by 3.18 and 1.08 Å, at 0.67 eV; one from form A to form A, in which 3 atoms move together, by 1.58, 1.09 and 1.08 Å, at 0.67 eV; one from form A to form B, in which 2 atoms move together, by 1.73 and 1.08 Å, at 0.67 eV. A saddle that is given only for the smaller cell couldn't be followed into the larger. Of 40 candidate hops, 7 were followed to a saddle. As the potential relaxes them, without DFT, the hops that it followed to a saddle cross the crystal in the ab plane at 0.67 eV, which is at best an upper limit. That figure doesn't count as a value. Halfway along, and roughly relaxed by the potential in the smaller cell, one hop whose saddle wasn't reached lies at 0.14 eV. The search broke down there, so that is no result. Every barrier, place, length and energy here, but the perfect crystal's, comes from structures that the learned potential relaxed and DFT didn't. Fixed settings of the search for hops, unless a run says otherwise: BFGS relaxes the defect's forms to 0.015 eV/Å or for 150 steps, whichever comes first. A band starts with 5 to 9 images between its ends, and has springs of 1 eV/Å² and the improved tangent. FIRE moves it to 0.3 eV/Å or for 25 steps, and then, with its top image climbing and looser limits for the others, to 0.04 eV/Å or for 80 steps. A band that passes a resting place is split there. A top image that hasn't settled is then moved on its own, by BFGS. A hop is given up if its ends relax to other places, if over 0.12 eV/Å is left on its top image, or if an atom jumps over 2.2 Å between images. In a larger cell BFGS relaxes each form and saddle to 0.01 eV/Å or for 110 steps, with a saddle kept from moving along its band. Any band still running 120 minutes into the search is stopped, and so is any relaxation at 180 minutes. Within one search, any second potential only recalculates the energies, with no atom moved, and its figures aren't given here.", "The remaining notes are on the crystal's structure and ground state.", "Only estimates put some other structures of this formula higher, so one may still be lower. They rest on stored DFT results in the DFT code's r²SCAN, shifted by a fit to the scale of the DFT code's r²SCAN+rVV10. Only the shift depends on structures that a learned potential relaxed."]}, "run_times": {"this_calculation": ["The learned potential PET-MAD, relaxations and nudged elastic bands for an interstitial's hops (55 atoms, at least 7 paths, minima and saddles relaxed again with 325 atoms): 27 min on 16 vCPUs (Intel Xeon).", "The learned potential PET-OMat, relaxations and nudged elastic bands for an interstitial's hops (55 atoms, at least 7 paths, minima and saddles relaxed again with 325 atoms): 16 min on 16 vCPUs (AMD EPYC).", "Together these used 11 vCPU-hours."]}}